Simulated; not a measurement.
{"formula": "AgPdO3", "space_group": "Cmmm", "property": "optical response and colour of a metal", "method": {"name": "r²SCAN", "program": "dft", "known_error": "In our tests on 21 metals, its reflectance near 633 nm missed the measured one by 4 percentage points in the median, but by 19 to 28 in copper, TiN and AuAl₂, and in an earlier test by 38 in VN."}, "notes": ["The spectrum is that of independent particles, without local fields or spin–orbit coupling. The free electrons' damping isn't calculated, but taken as 0.1 eV. The transitions between bands are smeared by 0.1 eV, and their lifetimes, which would smooth peaks and dips, are left out.", "A reflectance is a flat surface's at normal incidence, and the colour is that of its mirror reflection in daylight. They and ε are means over polarisations. The film is free-standing and has that mean ε, and the sunlight is AM1.5G. The sphere is far smaller than the wavelength, and a value for a range is a mean over photon energy. The dip is the lowest clear local minimum from 390 to 750 nm, and its place is only rough.", "r²SCAN puts the filled d bands of Ag too high, so any transitions from them begin too low, in a true metal by some tenths of an eV. These are the figures of the magnetic order that is given, and can change much with that order. The plasma energy and colour can be far off if the moments are false.", "The lowest plasmon is taken as the first energy at which ε₁ rises through zero with an ε₂ under 2, or under 5 if that zero is sharp. The strongest peak of energy loss can lie far higher. Over 8 eV ε₁ often grazes zero, so the plasmon can be many eV wide, and another zero could have counted. Its energy hasn't been tested against measurement.", "The remaining notes are on the crystal's structure and ground state.", "Without a U, r²SCAN can turn an insulating oxide or halide with moments into a metal.", "r²SCAN can give a metal moments that are too large, or that the real one lacks, and can choose the wrong order."], "caution": "The crystal's structure or ground state is in some doubt; see the notes after the results.", "values": {"unscreened_plasma_energy_of_free_electrons_eV": 1.75, "least_unscreened_plasma_energy_over_polarisations_eV": 1.36, "polarisation_of_plasmon_and_onset": "along c", "lowest_plasmon_eV": 8.78, "interband_onset_eV": null, "reflectance_percent": {"450 nm": 42, "550 nm": 42, "633 nm": 37, "650 nm": 37}, "permittivity_at_633_nm": {"ε1": 8.1, "ε2": 11}, "dip_in_reflectance": {"wavelength_nm": 630, "reflectance_percent": 37}, "interband_ε2": {"0.5 eV": 7.0, "0.75 eV": 9.5, "1 eV": 8.0, "1.25 eV": 12, "1.5 eV": 16, "2 eV": 11, "3 eV": 9.7, "5 eV": 4.8}, "colour_CIELAB": {"L*": 71, "a*": -5, "b*": -1, "C*": 5}, "sunlight_absorbed_by_an_opaque_piece_percent": 59, "daylight_through_a_10_nm_film_percent": 32, "width_of_hyperbolic_range_eV": 0.11, "absorption_of_a_small_sphere_in_water_um2_per_um3": {"400 to 700 nm": 14, "700 to 1350 nm": 4.4}, "mean_interband_ε2_from_800_to_2500_nm": 10}, "structure": {"cell": {"a": 7.269, "b": 10.447, "c": 3.099}, "sites": [["Ag", "2a", 0, 0, 0], ["Ag", "2b", 0.5, 0, 0], ["Pd", "4f", 0.25, 0.25, 0.5], ["O", "4j", 0, 0.165, 0.5], ["O", "8p", 0.2051, 0.3682, 0]], "relaxed_in": "r²SCAN", "starting_structure": "a guess, made by putting other elements into another crystal's structure, and relaxing or resizing it with learned potentials"}, "ground_state": {"method": "r²SCAN", "program": "dft", "energy_above_hull_meV_per_atom": 12, "magnetic_order": "ferromagnetic", "kind_of_order_is_decided_in_this_method": false}, "notes_on_the_results": {"notes": ["The free electrons' plasma energy is 1.75 eV (1.4 along a, 1.8 along b and 2.0 along c). The plasmon is given for light polarised along c, where the crystal conducts best. That polarisation's ε₁ first rises through zero at 0.60 eV, but with an ε₂ of 3.3 that is too damped to count as a plasmon. With such a loss a zero counts only if its width is under a fifth of its energy, and this one's width is 0.14 eV, which depends on the assumed damping. The lowest zero that is sharp, or has little loss, is the plasmon at 8.78 eV. By axis, the lowest plasmons are: 7.21 eV (a zero at 0.29 eV is too damped) along a, 6.43 eV (a zero at 0.33 eV is too damped) along b and none under 8 eV (a zero at 0.60 eV is too damped) along c.", "Up to 8 eV, the mean ε₂ of the transitions between bands has local peaks of 16 at 1.5 eV and 14 at 2.2 eV. For light polarised along c, the ε₂ of the transitions between bands is already over 1 at 0.3 eV, the lowest energy that is looked at, so no onset is given. A clear window, in which it stays under 1 just above the plasmon, is looked for only where the plasmon lies under 5 eV.", "At 633 nm, by axis, ε is 10 + 13i along a, 8.5 + 14i along b and 5.7 + 6.2i along c. Depending on the polarisation, it reflects 41% along a, 42% along b and 28% along c, a contrast of 14 points.", "The absorption of a small sphere of it in water has no strong, clear peak between 0.5 and 5 eV, but rises to 93 μm² per μm³ by 5 eV. The sphere's plasmon needs ε₁ near −3.5 and a small ε₂.", "From 0.40 eV to 0.51 eV the crystal is hyperbolic: ε₁ is negative for one polarisation and positive for another, and in both larger in size than ε₂. The loss matters least at 0.44 eV, where ε is 4.9 + 16i along a, 13 + 8.4i along b and −12 + 8.7i along c. Its lower end is set by the positive ε₁, and just beyond it ε is 8.1 + 9.0i along b. Its upper end is set by the negative ε₁, and just beyond it ε is −4.9 + 5.0i along c.", "The remaining notes are on the crystal's structure and ground state.", "The magnetic order is undecided, since the lowest states are too close to rank with confidence."]}, "run_times": {"this_property": ["r²SCAN single point with independent-particle optics (10 atoms, 768 k-points, 192-point k-mesh for the optics, 105 bands, k·p interpolation between the k-points, spin-polarised): 40 s on 16 vCPUs (AMD EPYC)."]}}